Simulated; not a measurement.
{"formula": "Sc2AuSi", "space_group": "Amm2", "property": "electric field gradients and quadrupole couplings", "method": {"name": "r²SCAN", "program": "dft", "known_error": "These runs use's own PAW data, which differ from the ground state's."}, "notes": ["The gradients are for atoms at rest. Vzz is the tensor's principal value of largest size. A coupling is the size of eQVzz/h, for the isotope's tabulated quadrupole moment Q (Stone, IAEA, INDC(NDS)-0833, 2021). A site's number counts its element's sites in the structure's order.", "Spin–orbit coupling is left out, which can move the gradients at and beside Au. In our tests it moved some heavy elements' by next to nothing, and Bi's in Bi₂Se₃ by over half."], "caution": "Some of these results are doubtful; see the notes after them.", "structure": {"cell": {"a": 4.029, "b": 3.818, "c": 10.185}, "sites": [["Sc", "2a", 0, 0, 0], ["Sc", "2b", 0.5, 0, 0.2834], ["Au", "2a", 0, 0, 0.7234], ["Si", "2b", 0.5, 0, 0.559]], "relaxed_in": "r²SCAN", "starting_structure": "a calculated one from the Alexandria database"}, "values": {"sites": {"Sc1": {"Vzz_1e21_V_per_m2": -1.2, "asymmetry": 0.2, "isotope": "45Sc", "quadrupole_coupling_size_MHz": 6.37, "highest_NQR_line_MHz": 1.36}, "Sc2": {"Vzz_1e21_V_per_m2": -1.37, "asymmetry": 0.37, "isotope": "45Sc", "quadrupole_coupling_size_MHz": 7.29, "highest_NQR_line_MHz": 1.54}, "Au": {"Vzz_1e21_V_per_m2": 14.7, "asymmetry": 0.64, "Vzz_axis": "along b", "isotope": "197Au", "quadrupole_coupling_size_MHz": 194, "highest_NQR_line_MHz": 104}, "Si": {"Vzz_1e21_V_per_m2": -0.94, "asymmetry": 0.61}}}, "ground_state": {"method": "r²SCAN", "program": "dft", "energy_above_hull_meV_per_atom": 28, "magnetic_order": "none"}, "notes_on_the_results": {"notes": ["By Löwdin's projections in the DFT code, Au's d orbitals hold 9.52 electrons, and dxy + dx²−y² − (dxz + dyz)/2 − dz² is −0.03, with z along the axis of Vzz. These counts move charge from anions to cations, so they compare only between sites with like neighbours, and to about 0.03 electron. A positive imbalance makes Vzz more positive, but uneven p orbitals, which aren't counted, often outweigh it.", "The gradient at Au is less sure than the known error says. Those of linear gold(I) were 11 to 38% too small, and those of square-planar gold(III) up to 1.9 mm/s off, most of all where the measured one is near zero.", "At Sc1, Sc2 and Si, a coarser mesh of k-points may change the gradient by up to a quarter, or by 0.04 × 10²¹ V/m² where it is small."]}, "run_times": {"this_property": ["r²SCAN single point with electric field gradients (4 atoms, 12,800 k-points): 2.6 min on 4 vCPUs (Intel Xeon).", "r²SCAN single point with electric field gradients on a coarser k-mesh as a check (4 atoms, 5,040 k-points): 69 s on 4 vCPUs (Intel Xeon).", "r²SCAN single point (4 atoms, 3,024 k-points): 41 s on 4 vCPUs (AMD EPYC).", "Together these used 18 vCPU-minutes."]}}